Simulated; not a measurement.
{"formula": "RbNbF6", "space_group": "R-3", "property": "spin–orbit splittings at the band edges", "method": {"name": "r²SCAN with spin–orbit coupling", "program": "dft", "known_error": "In our tests on 11 semiconductors with no atom heavier than tellurium, r²SCAN's split-off energies were typically 5% under the measured ones (in Carrier and Wei, arXiv:cond-mat/0403409), while its gaps are usually too narrow, and its spin splittings have had only one test against measurement (Sakano et al., arXiv:1205.3005)."}, "notes": ["The bands, and so the gap, were made self-consistent with spin–orbit coupling, with no atom moved.", "The crystal has an inversion, which with time reversal keeps every level twofold, so no band's spins are split.", "Coordinates of k are in the reciprocal axes of the conventional cell.", "The remaining notes are on the crystal's structure and ground state.", "The gap of a halide in r²SCAN is typically 25 to 35% too narrow, by our tests."], "values": {"r²SCAN_gap_without_the_coupling_eV": 6.15, "r²SCAN_gap_with_the_coupling_eV": 6.12, "valence_top_at": "near k = (0.08, 0.12, 0.08)", "conduction_bottom_at": "zone-boundary point k = (0.5, 0.5, 0)", "valence_spin_splitting_meV": 0, "valence_spin_splitting_coefficient_α_eV_Å": 0, "conduction_split_off_energy_eV": 0.13, "conduction_spin_splitting_meV": 0, "conduction_spin_splitting_coefficient_α_eV_Å": 0}, "structure": {"cell": {"a": 7.621, "c": 7.728}, "sites": [["Rb", "3a", 0, 0, 0], ["Nb", "3b", 0, 0, 0.5], ["F", "18f", 0.0595, 0.2248, 0.6457]], "relaxed_in": "r²SCAN", "starting_structure": "a calculated one, made by putting other elements into a structure from the Materials Project or the Crystallography Open Database and relaxing it with the learned potential PET-OMat"}, "ground_state": {"method": "r²SCAN", "program": "dft", "energy_above_hull_meV_per_atom": 0, "magnetic_order": "none"}, "notes_on_the_results": {"notes": ["Without the coupling, the conduction edge at the zone-boundary point k = (0.5, 0.5, 0) has three levels within 127 meV. With it, the second pair of levels there lies 71 meV higher than the first, and the third 197 meV higher. That fits one threefold level which the crystal field has split, with a split-off energy of 133 meV, though the levels' orbitals weren't examined.", "Without the coupling, the valence edge isn't a threefold level that lies clear of the other bands, so it gets no split-off energy."]}, "run_times": {"this_property": ["r²SCAN+SOC single point with band energies (8 atoms, 81 k-points, with a search for the band edges over many further k-points): 4 s on 16 vCPUs (AMD EPYC)."]}}